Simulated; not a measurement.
{"series": "Core levels after a step on several surfaces: SiH₄ dissociates at its bond to H", "what_changes": "the surface", "about": "These values are gathered from the members' own records, and the series may have further members that aren't given here. A pair of members is compared in the methods that have both. The methods disagree on it if two put it in opposite orders, each by more than any stated margin, and it's otherwise too close to tell if one is within that margin. Signs are counted likewise. A percentage is null where the mean size is within the margin. Agreement between methods doesn't show that they're right.", "quantities": [{"quantity": "Si 2p3/2 binding energy from the Fermi level, in eV", "methods_and_checks": ["Plane-wave PAW DFT in VASP 6.6.1, as the difference of total energies with and without a core hole, corrected on a surface for the hole's periodic images. Each functional takes the same structure, which r²SCAN+rVV10 in our DFT code relaxed, mostly from a learned potential's proposal. Each element's binding energies are tied to one measured line, so the functionals' agreement on their size shows little, and it's their changes between members that test them. The runs have a frozen core, and on our test molecules r²SCAN's 2p shifts of Al, Si, P and S were on average 6 to 7% larger than all-electron PySCF's, by up to 0.6 eV, and some metals' were off by as large a share or more. A small shift whose initial- and final-state parts nearly cancel can be off by a larger one. A member with unlike atoms of an element gives the sort that its note names. Unless the quantity names an element, that atom can be of another element from one member to the next, as the one that binds comes first. Outside metals each face has its own zero, its vacuum level, so a change of binding energy between faces includes that of their potentials, and spectra wouldn't show it as it stands. Members can differ in their site and coverage, and their own records have the known errors."], "members": [{"member": "bare Al(111)", "note": "2p3/2 of Si in SiH3, bonded to 3 H, and to Al of the surface; its sort is unchecked against measurements", "r²SCAN": 99.2, "RPBE": 99.28, "PBEsol": 99.33}, {"member": "bare Au(111)", "note": "2p3/2 of Si in SiH3, bonded to 3 H, and to Au of the surface; its sort is unchecked against measurements", "r²SCAN": 99.24, "RPBE": 99.31, "PBEsol": 99.26}, {"member": "bare Cu(110)", "note": "2p3/2 of Si in SiH3, bonded to 3 H, and to 5 Cu of the surface; its sort is unchecked against measurements", "r²SCAN": 100.03, "RPBE": 100.08, "PBEsol": 100.09}, {"member": "bare Cu(111)", "note": "2p3/2 of Si in SiH3, bonded to 3 H, and to 3 Cu of the surface; its sort is unchecked against measurements", "r²SCAN": 99.58, "RPBE": 99.65, "PBEsol": 99.65}, {"member": "bare Mo(110)", "note": "2p3/2 of Si in SiH3, bonded to 3 H, and to 3 Mo of the surface; its sort is unchecked against measurements", "r²SCAN": 99.69, "RPBE": 99.74, "PBEsol": 99.78}, {"member": "bare Ni(111)", "note": "2p3/2 of Si in SiH3, bonded to 3 H, and to 3 Ni of the surface; its sort is unchecked against measurements", "r²SCAN": 99.76, "RPBE": 99.77, "PBEsol": 99.8}, {"member": "bare Pd(111)", "note": "2p3/2 of Si in SiH3, bonded to 3 H, and to 3 Pd of the surface; its sort is unchecked against measurements", "r²SCAN": 99.85, "RPBE": 99.89, "PBEsol": 99.92}, {"member": "bare Pt(111)", "note": "2p3/2 of Si in SiH3, bonded to 3 H, and to Pt of the surface; its own record has a doubt; its sort is unchecked against measurements", "r²SCAN": 98.99, "RPBE": 99.08, "PBEsol": 99.03}, {"member": "bare Ta(110)", "note": "2p3/2 of Si in SiH3, bonded to 3 H, and to 3 Ta of the surface; its own record has a doubt; its sort is unchecked against measurements", "r²SCAN": 99.41, "RPBE": 99.5, "PBEsol": 99.54}, {"member": "bare Ti(0001)", "note": "2p3/2 of Si in SiH3, bonded to 3 H, and to 3 Ti of the surface; its own record has a doubt; its sort is unchecked against measurements", "r²SCAN": 99.37, "RPBE": 99.46, "PBEsol": 99.5}, {"member": "bare TiN(100)", "note": "2p3/2 of Si in SiH3, bonded to 3 H, and to 2 Ti of the surface; its own record has a doubt; its sort is unchecked against measurements", "r²SCAN": 99.69, "RPBE": 99.7, "PBEsol": 99.68}, {"member": "bare W(110)", "note": "2p3/2 of Si in SiH3, bonded to 3 H, and to 3 W of the surface; its sort is unchecked against measurements", "r²SCAN": 99.67, "RPBE": 99.72, "PBEsol": 99.76}], "agreement": {"margin": 0.1, "all methods": {"on_each_member's_sign": {"agree": 12, "disagree": 0}, "on_each_pair's_order": {"agree": 54, "disagree": 0, "too_close_to_tell": 12}}, "RPBE against r²SCAN": {"on_each_member's_sign": {"agree": 12, "disagree": 0}, "on_each_pair's_order": {"agree": 54, "disagree": 0, "too_close_to_tell": 12}, "mean_difference": 0.0583, "mean_absolute_difference_as_percent_of_the_mean_size": 0.1, "mean_absolute_difference_in_changes_between_members_as_percent_of_their_mean_size": 9.3}, "PBEsol against r²SCAN": {"on_each_member's_sign": {"agree": 12, "disagree": 0}, "on_each_pair's_order": {"agree": 55, "disagree": 0, "too_close_to_tell": 11}, "mean_difference": 0.0717, "mean_absolute_difference_as_percent_of_the_mean_size": 0.1, "mean_absolute_difference_in_changes_between_members_as_percent_of_their_mean_size": 14.9}}}, {"quantity": "shift from the substrate's own line, of a surface atom that the species has changed, in eV", "methods_and_checks": ["Plane-wave PAW DFT in VASP 6.6.1, as the difference of total energies with and without a core hole, corrected on a surface for the hole's periodic images. Each functional takes the same structure, which r²SCAN+rVV10 in our DFT code relaxed, mostly from a learned potential's proposal. Each element's binding energies are tied to one measured line, so the functionals' agreement on their size shows little, and it's their changes between members that test them. The runs have a frozen core, and on our test molecules r²SCAN's 2p shifts of Al, Si, P and S were on average 6 to 7% larger than all-electron PySCF's, by up to 0.6 eV, and some metals' were off by as large a share or more. A small shift whose initial- and final-state parts nearly cancel can be off by a larger one. A member with unlike atoms of an element gives the sort that its note names. Unless the quantity names an element, that atom can be of another element from one member to the next, as the one that binds comes first. Outside metals each face has its own zero, its vacuum level, so a change of binding energy between faces includes that of their potentials, and spectra wouldn't show it as it stands. Members can differ in their site and coverage, and their own records have the known errors."], "members": [{"member": "bare Al(111)", "note": "2p3/2 of surface Al bonded to 9 Al, and to Si of the species; its sort is unchecked against measurements", "r²SCAN": -0.22, "RPBE": -0.14, "PBEsol": -0.12}, {"member": "bare Au(111)", "note": "4f7/2 of surface Au bonded to 9 Au, and to Si of the species; its sort is unchecked against measurements", "r²SCAN": 0.29, "RPBE": 0.29, "PBEsol": 0.28}, {"member": "bare Cu(110)", "note": "2p3/2 of surface Cu bonded to H and 7 Cu, and to Si of the species; its sort is unchecked against measurements", "r²SCAN": 0.23, "RPBE": 0.22, "PBEsol": 0.23}, {"member": "bare Cu(111)", "note": "2p3/2 of surface Cu bonded to H and 9 Cu, and to Si of the species; its sort is unchecked against measurements", "r²SCAN": 0.12, "RPBE": 0.12, "PBEsol": 0.14}, {"member": "bare Mo(110)", "note": "3d5/2 of surface Mo bonded to H and 10 Mo, and to Si of the species; its sort is unchecked against measurements", "r²SCAN": -0.24, "RPBE": -0.24, "PBEsol": -0.26}, {"member": "bare Ni(111)", "note": "2p3/2 of surface Ni bonded to H and 9 Ni, and to Si of the species; its own record has a doubt; its sort is unchecked against measurements", "r²SCAN": 0.43, "RPBE": 0.44, "PBEsol": 0.43}, {"member": "bare Pd(111)", "note": "3d5/2 of surface Pd bonded to 9 Pd, and to Si of the species; its sort is unchecked against measurements", "r²SCAN": 0.73, "RPBE": 0.64, "PBEsol": 0.59}, {"member": "bare Pt(111)", "note": "4f7/2 of surface Pt bonded to 9 Pt, and to Si of the species; its own record has a doubt; its sort is unchecked against measurements", "r²SCAN": 0.43, "RPBE": 0.35, "PBEsol": 0.3}, {"member": "bare Ta(110)", "note": "4f7/2 of surface Ta bonded to H and 10 Ta, and to Si of the species; its own record has a doubt; its sort is unchecked against measurements", "r²SCAN": 0.3, "RPBE": 0.28, "PBEsol": 0.28}, {"member": "bare Ti(0001)", "note": "2p3/2 of surface Ti bonded to 10 Ti, and to Si of the species; its own record has a doubt; its sort is unchecked against measurements", "r²SCAN": -0.4, "RPBE": -0.35, "PBEsol": -0.36}, {"member": "bare TiN(100)", "note": "2p3/2 of surface Ti bonded to 5 N, and to Si of the species; its own record has a doubt; its sort is unchecked against measurements", "r²SCAN": 0.15, "RPBE": 0.08, "PBEsol": 0.05}, {"member": "bare W(110)", "note": "4f7/2 of surface W bonded to H and 10 W, and to Si of the species; its sort is unchecked against measurements", "r²SCAN": -0.29, "RPBE": -0.28, "PBEsol": -0.29}], "agreement": {"margin": 0.1, "all methods": {"on_each_member's_sign": {"agree": 11, "disagree": 0, "too_close_to_tell": 1}, "on_each_pair's_order": {"agree": 51, "disagree": 0, "too_close_to_tell": 15}}, "RPBE against r²SCAN": {"on_each_member's_sign": {"agree": 11, "disagree": 0, "too_close_to_tell": 1}, "on_each_pair's_order": {"agree": 53, "disagree": 0, "too_close_to_tell": 13}, "mean_difference": -0.01, "mean_absolute_difference_as_percent_of_the_mean_size": 11.0, "mean_absolute_difference_in_changes_between_members_as_percent_of_their_mean_size": 14.1}, "PBEsol against r²SCAN": {"on_each_member's_sign": {"agree": 11, "disagree": 0, "too_close_to_tell": 1}, "on_each_pair's_order": {"agree": 51, "disagree": 0, "too_close_to_tell": 15}, "mean_difference": -0.0217, "mean_absolute_difference_as_percent_of_the_mean_size": 15.1, "mean_absolute_difference_in_changes_between_members_as_percent_of_their_mean_size": 19.3}}}]}